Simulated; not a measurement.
{"formula": "TmAgSn", "space_group": "P6_3mc", "property": "band gap", "method": {"name": "HSE06, without phonons or spin–orbit coupling", "program": "our DFT code", "known_error": "In our tests HSE06 closed several narrow gaps, of up to 0.3 eV, and an optical one of 0.75 eV. A zero can also be false where the real crystal has a lower symmetry."}, "notes": ["The remaining notes are on the crystal's structure and ground state.", "Tm is calculated as trivalent, with its 4f electrons held in the core, so their moment and levels are left out. Its PAW file is pslibrary's, regenerated with an added f projector that was set by agreement with VASP.", "The ground state's values with spin–orbit coupling are our DFT code's without it, plus the changes that VASP finds in r²SCAN, since our DFT code can't add it with our PAW files that hold 4f electrons in the core."], "caution": "The crystal's structure or ground state is in some doubt; see the notes after the results.", "structure": {"cell": {"a": 4.663, "c": 7.334}, "sites": [["Tm", "2a", 0, 0, 0], ["Ag", "2b", "1/3", "2/3", 0.1782], ["Sn", "2b", "1/3", "2/3", 0.7788]], "relaxed_in": "r²SCAN", "starting_structure": "a calculated one from the Materials Project"}, "values": {"band_gap_eV": 0.0}, "ground_state": {"method": "r²SCAN", "program": "our DFT code", "energy_above_hull_meV_per_atom": 0, "band_gap_eV": 0.0, "band_gap_with_spin_orbit_eV": 0.0, "magnetic_order_without_4f_moments": "none"}, "notes_on_the_results": {"notes": ["The remaining notes are on the crystal's structure and ground state.", "Only estimates put some other structures of this formula higher, so one may still be lower. They rest partly on a stored DFT result in VASP's r²SCAN, shifted by a fit to the scale of our DFT code's r²SCAN, and partly on structures that a learned potential relaxed, and DFT didn't."]}, "run_times": {"this_property": ["Our DFT code, HSE06 single point with band energies (6 atoms, 144 k-points, bands at 1 k-point): 41 s on 16 vCPUs (AMD EPYC)."]}}